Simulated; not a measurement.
{"formula": "MoBr3", "space_group": "P6_3/mcm", "property": "electric field gradients and quadrupole couplings", "method": {"name": "r²SCAN+U+rVV10 (U = 2.7 eV on Mo)", "program": "dft", "known_error": "In our tests on 74 crystals, none a known magnet or with a U, 83 quadrupole couplings lay typically 10% from the measured ones, but small ones can be far off, and in four salts with nearly degenerate d orbitals Fe's Mössbauer splittings were mostly 1.6 to 3 times too large."}, "notes": ["The gradients are for atoms at rest. Vzz is the tensor's principal value of largest size. A coupling is the size of eQVzz/h, for the isotope's tabulated quadrupole moment Q (Stone, IAEA, INDC(NDS)-0833, 2021).", "The gradients are those of the magnetic state, whose order, uneven filling of the orbitals or slight distortion can give a site a gradient or an asymmetry that the structure's symmetry forbids. Where it makes a site's atoms differ, the largest is given. An NQR line leaves out the hyperfine field of that order, which would split it.", "The remaining notes are on the crystal's structure and ground state.", "A real form can lie above another if it is made at high pressure or temperature. DFT can also misrank two forms, as r²SCAN puts rutile above anatase, and hcp Co above bcc.", "r²SCAN+U+rVV10 can choose the wrong magnetic order, or give one to a crystal that really has none."], "caution": "The crystal's structure or ground state is in some doubt; see the notes after the results.", "structure": {"cell": {"a": 6.558, "c": 6.422}, "sites": [["Mo", "2b", 0, 0, 0], ["Br", "6g", 0.3158, 0, 0.25]], "relaxed_in": "r²SCAN+U+rVV10 (U = 2.7 eV on Mo)", "starting_structure": "a measured one from the Crystallography Open Database"}, "values": {"sites": {"Mo": {"Vzz_1e21_V_per_m2": -0.79, "asymmetry": 0.0, "isotope": "95Mo", "quadrupole_coupling_size_MHz": 0.42, "highest_NQR_line_MHz": 0.126}, "Br": {"Vzz_1e21_V_per_m2": -28.6, "asymmetry": 0.25, "Vzz_axis": "at right angles to c", "isotope": "79Br", "quadrupole_coupling_size_MHz": 213, "highest_NQR_line_MHz": 108}}}, "ground_state": {"method": "r²SCAN+U+rVV10", "program": "dft", "energy_above_hull_meV_per_atom": 31, "magnetic_order": "antiferromagnetic"}, "notes_on_the_results": {"notes": ["By Löwdin's projections, Br's p orbital along the axis of Vzz holds 1.93 electrons, and the two across it 1.69 each on average. These counts move charge from anions to cations, so they compare only between sites with like neighbours, and to about 0.03 electron. In our tests such counts followed large changes of a gradient, but not always those of about 10%.", "The remaining notes are on the crystal's structure and ground state.", "The crystal's relaxation began in space group Pmmn with 16 atoms in the primitive cell, and ended within 0.03 Å of the higher symmetry of space group P6_3/mcm.", "The crystal lies 31 meV per atom above another structure of this formula, one built by analogy with a form of CrBr₃, in space group R-3.", "The gap in r²SCAN+U+rVV10 may be too narrow, but a U on Mo or W can also open a gap in a crystal that is really a metal.", "A U works against bonds between atoms of Mo or W, and favours moments in their place: in our tests with r²SCAN, it removed the pairs of MoO₂'s measured structure, and took the real La₂Mo₂O₇ from 9 to 67 meV per atom above the hull. Here such atoms have moments and lie near enough to bond, so those moments, the structure and any gap may be false, and the crystal may seem more stable than it is."]}, "run_times": {"this_property": ["r²SCAN+U+rVV10 single point with electric field gradients (16 atoms, 90 k-points, spin-polarised): 31 s on 16 vCPUs (AMD EPYC).", "r²SCAN+U+rVV10 single point (16 atoms, 90 k-points, spin-polarised): 39 s on 16 vCPUs (AMD EPYC).", "Together these used 19 vCPU-minutes."]}}